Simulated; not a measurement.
{"formula": "Hf2SiAs3", "space_group": "P-4m2", "property": "orbital make-up of the electronic states", "method": {"name": "r²SCAN, with Löwdin's projections of the states", "program": "our DFT code", "known_error": "In our tests on 61 crystals, our DFT code and VASP agreed within 0.05 eV on a centre and 1 point on a share nine times in ten, but another choice of orbitals often changes a share by 10 to 60% of itself, and typically moves a centre by 0.1 eV, or by 0.3 for an early metal's d and 0.7 for a metal's p."}, "notes": ["Our DFT code projects the states on free atoms' orbitals, made orthogonal by Löwdin's method, and our own script averages over energy, so counts and shares are approximate.", "A shell's centre is the mean energy of the middle 80% of its filled states, over all its element's atoms, and its marks are the means around their 10% and 90% points. Its count includes its share of the bonds, so a formally empty shell has one too.", "Energies are from the Fermi level, and states are counted down to −17 eV. A shell may have gaps between its marks, so its centre is a mean and needn't be a level. Weight in a distant band can pull a mark far out, and the centre too.", "Densities of states are of both spins, and are converged to about 5%, except beside narrow peaks and in dips. Those at the Fermi level are averaged over about 0.1 eV, so beside a steep edge they take in its tail.", "The rest of the states lies in shells that aren't named, such as most elements' outer s, or in no orbital, as between the atoms. Most metals' empty p shells aren't projected on, so their neighbours' counts and shares take in part of that weight.", "These states are calculated without spin–orbit coupling, which would split Hf 5d."], "values": {"filled_shells": {"Hf 5d": {"electrons_per_atom": 3.1, "centre_eV": -3.09, "lower_mark_eV": null, "upper_mark_eV": -0.9}, "Si 3p": {"electrons_per_atom": 2.7, "centre_eV": null, "lower_mark_eV": null, "upper_mark_eV": -1.1}, "As 4s": {"electrons_per_atom": 1.5, "centre_eV": -11.17, "lower_mark_eV": -13.3, "upper_mark_eV": -6.7}, "As 4p": {"electrons_per_atom": 3.5, "centre_eV": -3.37, "lower_mark_eV": -7.0, "upper_mark_eV": -1.2}}, "states_at_the_fermi_level_per_eV_per_atom": 0.27, "mean_states_per_eV_per_atom_in_ranges_from_the_fermi_level": {"−1.5 to 0 eV": 0.4, "−0.3 to 0 eV": 0.27, "0 to 0.3 eV": 0.3, "0 to 1.5 eV": 0.23}, "shares_at_the_fermi_level_percent": {"As 4p": 44, "Hf 5d": 36, "Si 3p": 11, "As 4s": 4, "the rest": 6}, "states_at_the_fermi_level_per_eV_per_atom_of_its_element": {"Hf 5d": 0.29, "Si 3p": 0.17, "As 4s": 0.02, "As 4p": 0.23}}, "structure": {"cell": {"a": 3.644, "c": 8.174}, "sites": [["Hf", "2g", 0, 0.5, 0.2649], ["Si", "1a", 0, 0, 0], ["As", "1b", 0.5, 0.5, 0], ["As", "2g", 0, 0.5, 0.615]], "relaxed_in": "r²SCAN", "starting_structure": "a calculated one from the Materials Project"}, "ground_state": {"method": "r²SCAN", "program": "our DFT code", "energy_above_hull_meV_per_atom": 11, "magnetic_order": "none"}, "notes_on_the_results": {"notes": ["Part of Si 3p lies far down, among the s bands, which pull its lower mark down to −10.9 eV, and can pull its centre too, which comes out at −4.07 eV, so neither is given as a value.", "Part of Hf 5d lies far down, among the s bands, which pull its lower mark down to −9.3 eV, so that isn't given as a value.", "Within 1.5 eV of the Fermi level the density of states, per eV and atom and averaged over about 0.1 eV, is highest (0.83) at the lower end of that range. Within 1.5 eV of the Fermi level it is lowest (0.16) at the upper end of that range."]}, "run_times": {"this_property": ["Our DFT code, r²SCAN single point with density of states (6 atoms, 500 k-points, 2,592-point k-mesh for the density of states): 68 s on 4 vCPUs (AMD EPYC)."]}}